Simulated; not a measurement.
{"series": "recombinative desorption, as the top layers change (reaction: Cl* + H* → HCl(g); crystal: Ge; face: (001)-2×1; cover of the other sites: H; site: two neighbouring top atoms that aren't dimerised)", "what_changes": "the top layers", "about": "These values are gathered from the members' own records, and the series may have further members that aren't given here. A pair of members is compared in the methods that have both. The methods disagree on it if two put it in opposite orders, each by more than any stated margin, and it's otherwise too close to tell if one is within that margin. Signs are counted likewise. A percentage is null where the mean size is within the margin. Agreement between methods doesn't show that they're right.", "quantities": [{"quantity": "the barrier from the lowest earlier minimum on the surface to the saddle, in eV"}, {"quantity": "the largest rise on the whole way from the reactants to the products, any desorption included, in eV"}, {"quantity": "the reaction energy, in eV", "methods_and_checks": [{"for": ["the crystal's own, with one atom from each of two neighbouring top atoms that aren't dimerised (GeH–Cl and GeH–H)"], "about": "Plane-wave PAW DFT on slabs in the DFT code, with no zero-point terms. A learned potential proposed the structures, r²SCAN+rVV10 converged them, and any other method is a single point on those. This sort of step missed our check against measurements. Against 6 measured barriers to the desorption of H₂ from Si, Ge and diamond, and of HCl and HBr from Ge, with zero-point terms added and the lowest of our mechanisms for each, r²SCAN+rVV10 was off by 0.33 eV on average (15% of their mean size), and too high in 4. On the same structures the error was 0.34 eV (15%) in HSE06-D3(BJ), 0.43 eV (19%) in rev-vdW-DF2, 0.49 eV (21%) in RPBE. Of 8 differences over 0.3 eV between those cases, r²SCAN+rVV10 had the right sign in 8, and was off by 0.63 eV (39%) on average. Most of the references rest on desorption peaks with an assumed prefactor, and are uncertain by about 15%. The largest misses, on diamond, are each for one mechanism. RPBE has no dispersion term, so can put a state that dispersion binds, as it does a large adsorbed molecule, far too high. The methods' agreement is therefore also counted without it. A value “on a cluster” is a hybrid's on the slab, corrected to the named method on a cluster that is cut from it, and so isn't independent of that hybrid's."}, {"for": ["with its top layer of Si, with one atom from each of two neighbouring top atoms that aren't dimerised (SiH–Cl and SiH–H)"], "about": "Plane-wave PAW DFT on slabs in the DFT code, with no zero-point terms. A learned potential proposed the structures, r²SCAN+rVV10 converged them, and any other method is a single point on those. This sort of step missed our check against measurements. Against 6 measured barriers to the desorption of H₂ from Si, Ge and diamond, and of HCl and HBr from Ge, with zero-point terms added and the lowest of our mechanisms for each, r²SCAN+rVV10 was off by 0.33 eV on average (15% of their mean size), and too high in 4. On the same structures the error was 0.34 eV (15%) in HSE06-D3(BJ), 0.43 eV (19%) in rev-vdW-DF2, 0.49 eV (21%) in RPBE. Of 8 differences over 0.3 eV between those cases, r²SCAN+rVV10 had the right sign in 8, and was off by 0.63 eV (39%) on average. Most of the references rest on desorption peaks with an assumed prefactor, and are uncertain by about 15%. The largest misses, on diamond, are each for one mechanism. RPBE has no dispersion term, so can put a state that dispersion binds, as it does a large adsorbed molecule, far too high. The methods' agreement is therefore also counted without it."}], "members": [{"member": "the crystal's own, with one atom from each of two neighbouring top atoms that aren't dimerised (GeH–Cl and GeH–H)", "r²SCAN+rVV10": 0.57, "HSE06-D3(BJ)": 0.58, "rev-vdW-DF2": 0.5, "RPBE": 0.13, "ωB97M-V on a cluster": 0.6}, {"member": "with its top layer of Si, with one atom from each of two neighbouring top atoms that aren't dimerised (SiH–Cl and SiH–H)", "r²SCAN+rVV10": 1.03, "HSE06-D3(BJ)": 1.02, "rev-vdW-DF2": 0.95, "RPBE": 0.53, "ωB97M-V": 1.13}], "agreement": {"margin": 0.03, "all methods but RPBE and ωB97M-V on a cluster": {"on_each_member's_sign": {"agree": 2, "disagree": 0}, "on_each_pair's_order": {"agree": 1, "disagree": 0}}, "all methods": {"on_each_member's_sign": {"agree": 2, "disagree": 0}, "on_each_pair's_order": {"agree": 1, "disagree": 0}}, "HSE06-D3(BJ) against r²SCAN+rVV10": {"on_each_member's_sign": {"agree": 2, "disagree": 0}, "on_each_pair's_order": {"agree": 1, "disagree": 0}, "mean_difference": 0.0, "mean_absolute_difference_as_percent_of_the_mean_size": 1.3, "mean_absolute_difference_in_changes_between_members_as_percent_of_their_mean_size": 4.3}, "rev-vdW-DF2 against r²SCAN+rVV10": {"on_each_member's_sign": {"agree": 2, "disagree": 0}, "on_each_pair's_order": {"agree": 1, "disagree": 0}, "mean_difference": -0.075, "mean_absolute_difference_as_percent_of_the_mean_size": 9.4, "mean_absolute_difference_in_changes_between_members_as_percent_of_their_mean_size": 2.2}, "RPBE against r²SCAN+rVV10": {"on_each_member's_sign": {"agree": 2, "disagree": 0}, "on_each_pair's_order": {"agree": 1, "disagree": 0}, "mean_difference": -0.47, "mean_absolute_difference_as_percent_of_the_mean_size": 58.8, "mean_absolute_difference_in_changes_between_members_as_percent_of_their_mean_size": 13.0}}}]}